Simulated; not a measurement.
{"formula": "Ag2PF6", "space_group": "C2/c", "property": "band gap", "method": {"name": "HSE06, without phonons or spin–orbit coupling", "program": "dft", "known_error": "In our tests HSE06 closed several narrow gaps, of up to 0.3 eV, and an optical one of 0.75 eV. A zero can also be false where the real crystal has a lower symmetry."}, "notes": ["The calculation keeps the crystal's symmetry, so it could miss a gap that needs orbitals or charges to order, or atoms to pair.", "The remaining notes are on the crystal's structure and ground state.", "r²SCAN puts Cu's and Ag's filled d levels too high, so such a compound's gap is typically 1 to 2 eV too narrow, and can close."], "structure": {"cell": {"a": 8.18, "b": 13.749, "c": 4.376, "beta": 99.16}, "sites": [["Ag", "8f", 0.1183, 0.0686, 0.0396], ["P", "4e", 0, 0.6678, 0.25], ["F", "8f", 0.079, 0.2484, 0.9879], ["F", "8f", 0.0839, 0.4148, 0.9888], ["F", "8f", 0.1648, 0.334, 0.5901]], "relaxed_in": "r²SCAN", "starting_structure": "a calculated one from the Alexandria database"}, "values": {"band_gap_eV": 0.0}, "ground_state": {"method": "r²SCAN", "program": "dft", "energy_above_hull_meV_per_atom": 38, "band_gap_eV": 0.0, "magnetic_order": "none"}, "notes_on_the_results": {"notes": ["The valence and conduction bands overlap, by at least 0.06 eV."]}, "run_times": {"this_property": ["HSE06 single point with band energies (18 atoms, 81 k-points, bands at 6 k-points): 51 s on 16 vCPUs (AMD EPYC).", "HSE06 single point (18 atoms, 81 k-points): 2.9 min on 16 vCPUs (AMD EPYC).", "Together these used 60 vCPU-minutes."]}}